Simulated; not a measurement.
{"formula": "CuTiTaS4", "space_group": "Imma", "property": "plasma frequency and Fermi velocity", "method": {"name": "r²SCAN", "program": "The DFT code and BoltzTraP2 26.3.1", "known_error": "In our tests on 28 metals, its plasma frequencies missed the measured ones by 13% in the median and were mostly too high, most of all in the magnets Fe and FeSn, at 1.7 and 2.6 times the measured."}, "notes": ["BoltzTraP2 interpolated the bands from 1267 irreducible k-points. The sums over the Fermi surface are at 300 K, without spin–orbit coupling. The plasma frequency is Drude's, unscreened. All electrons are taken to have one mean free path λ, which isn't calculated. Correlations that make electrons heavier are left out.", "These are the figures of the magnetic order that is given, and can change much with that order.", "The remaining notes are on the crystal's structure and ground state.", "Without a U, r²SCAN can turn an insulating sulfide or selenide with moments into a metal, as r²SCAN did GaV₄S₈ in our tests, though most such metals had no gap in HSE06 either."], "caution": "The crystal's structure or ground state is in some doubt; see the notes after the results.", "structure": {"cell": {"a": 6.983, "b": 7.191, "c": 10.013}, "sites": [["Cu", "4e", 0, 0.25, 0.6266], ["Ti", "4a", 0, 0, 0], ["Ta", "4c", 0.25, 0.25, 0.25], ["S", "8h", 0, 0.0057, 0.2471], ["S", "8i", 0.2414, 0.25, 0.0036]], "relaxed_in": "r²SCAN", "starting_structure": "a calculated one from the Alexandria database"}, "values": {"plasma_frequency_eV": 2.01, "rms_fermi_velocity_1e5_m_per_s": 2.48, "resistivity_times_mean_free_path_1e-16_ohm_m2": 33.7, "lowest_plasma_frequency_eV": 1.63, "highest_plasma_frequency_eV": 2.21, "resistivity_times_mean_free_path_along_best_axis_1e-16_ohm_m2": 29.1, "resistivity_times_mean_free_path_along_worst_axis_1e-16_ohm_m2": 44.2}, "ground_state": {"method": "r²SCAN", "program": "dft", "energy_above_hull_meV_per_atom": 48, "magnetic_order": "antiferromagnetic"}, "notes_on_the_results": {"notes": ["The plasma frequency is 2.21 eV along b, 2.14 along a and 1.63 along c, with a root mean square of 2.01. On their own k-mesh, these sums have 0.45 states per eV and atom at the Fermi level.", "The resistivity times λ is 29.1 × 10⁻¹⁶ Ω m² along b, 31.4 along a and 44.2 along c, with a harmonic mean of 33.7.", "The remaining notes are on the crystal's structure and ground state.", "DFT often gives a metal weak moments that the real one lacks, so this one's may not be real."]}, "run_times": {"this_property": ["r²SCAN single point with band energies, 13 runs (28 atoms, 192 k-points, spin-polarised): from 48 s (bands at 36 k-points) to 3.1 min (bands at 320 k-points) on 16 vCPUs (AMD EPYC), summing to 25 min.", "BoltzTraP2, band interpolation and Boltzmann transport, 5 runs (28 atoms, 18 bands): from 3 s (36 irreducible k-points) to 11 s (1,267 irreducible k-points) on 4 vCPUs (Intel Xeon), summing to 24 s.", "Together these used 6.7 vCPU-hours."]}}